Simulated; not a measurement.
{"formula": "V3FeRh2", "space_group": "Cmmm", "property": "Bader charges", "method": {"name": "r²SCAN, with Bader's analysis of the density", "program": "our DFT code", "known_error": "In our tests on over 100 crystals, our DFT code's and VASP's mean charges of an element differed by 0.01 e in the median, and by about 0.3 e at most, in perchlorates, where our DFT code's match a calculation with all the electrons."}, "notes": ["Sites are numbered by element in the order of the structure's list, and are given only where an element's atoms differ by 0.05 e or more.", "A Bader charge is not an oxidation state: in a salt it's usually smaller, and in an alloy it also counts how the atoms share the space.", "Our own script averages the atoms' charges, and gives any maximum of the density on a bond between two like atoms of a non-metal or metalloid to those atoms.", "Electrons between the atoms, as in an electride, count as an atom's unless the density has a maximum there.", "The remaining notes are on the crystal's structure and ground state.", "r²SCAN puts the magnetic metals Cr, Fe and Co too low in energy beside many of their compounds, so one that has been made can seem unstable, most of all where that element is among its competing phases.", "r²SCAN can give a metal moments that are too large, or that the real one lacks, and can choose the wrong order."], "structure": {"cell": {"a": 3.932, "b": 11.825, "c": 6.902}, "sites": [["V", "4k", 0, 0, 0.2487], ["V", "8n", 0, 0.3303, 0.2409], ["Fe", "4i", 0, 0.1649, 0], ["Rh", "2b", 0.5, 0, 0], ["Rh", "2c", 0.5, 0, 0.5], ["Rh", "4j", 0, 0.167, 0.5]], "relaxed_in": "r²SCAN", "starting_structure": "a calculated one from the Alexandria database"}, "values": {"mean_charges_e": {"V": 0.99, "Fe": -0.6, "Rh": -1.19}, "charges_of_unlike_sites_e": {"V1": 1.04, "V2": 0.97, "Rh1": -1.39, "Rh2": -1.09, "Rh3": -1.14}, "mean_basin_volumes_Å3": {"V": 10.2, "Fe": 14.1, "Rh": 17.8}}, "ground_state": {"method": "r²SCAN", "program": "our DFT code", "energy_above_hull_meV_per_atom": 136, "magnetic_order": "antiferromagnetic"}, "run_times": {"this_property": ["Our DFT code, r²SCAN single point with Bader charges (24 atoms, 324 k-points, spin-polarised): 1.8 min on 16 vCPUs (Intel Xeon)."]}}